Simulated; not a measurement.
{"material": "amorphous La₀.₉Ti₀.₁O₀.₉₄N₀.₄ on 4H-SiC", "family": "amorphous insulators on GaN and silicon carbide", "design": {"channel": "4H-SiC", "host": "La", "guest": "Ti", "share": 0.1, "nitrogen": 0.3}, "what": "one periodic stack of partly crystallised La₀.₉Ti₀.₁O₀.₉₄N₀.₄ and 4H-SiC(0001), with two interfaces", "formula": "La35Ti4C120H24N19O44Si120", "method": "Quenched from the melt with the learned potential PET-MAD, and partly relaxed in r²SCAN with the channel's inner planes held. The barriers use this stack's line-up, HSE06 edges for the channel, and dielectric-dependent PBE0 edges for the vibrating glass. The channel is two mirrored halves, whose backs are capped with hydrogen and face each other across a gap.", "check_against_measurements": {"summary": "Barriers for holes were compared with 18 photoemission values from three groups, mostly of simple oxides on GaN. A change of insulator within one group's values was 0.63 eV off, against 1.03 eV for predicting no change, but among the metal oxides alone it was hardly better than predicting no change. Barriers for electrons failed the same check (1.6 eV off, no better than no change), and oxynitrides, the interface's own dipole and the other properties are unchecked.", "properties": {"barrier for holes": {"bar": "missed, with an error in a change of 0.63 eV, where 0.5 was allowed and predicting no change gives 1.03", "least_change_taken_as_resolved": "0.65 eV"}}, "failed": {"barrier for electrons": "an error in a change of 1.63 eV, against a bar of 0.50 and 1.60 for predicting no change"}}, "known_limit": "Against 12 measured cases on GaN and SiC, ten of this method's conduction edges were within about 0.8 eV, as often high as low. MgO's was about 3 eV too low, and that of an oxide of Al and Ti 1.5 eV too high. So a change in the barrier for electrons between insulators was no better than predicting none.", "caveats": ["By our own rule, a cell is partly crystallised if its cations' strongest Bragg peak is over half a perfect crystal's. Glassy ones have 0.15 to 0.4 of it, and some lie between.", "The hybrid's gaps of these glasses can miss those of real films by about 2 eV either way. Silica's is 9.9 eV against a measured 8.9 (Afanas'ev and Stesmans, 2000), and MgO's barriers on GaN are 2.3 eV for holes and 0.1 for electrons, against a measured 1.2 and 2.8 (Supardan and colleagues, 2019)."], "quench_ps": 13.8, "partly_crystallised": true, "strongest_bragg_peak_of_the_cations": 0.527, "barriers_ev": {"electrons": 0.189, "holes": -0.131}, "r2scan_gap_at_one_k_point_ev": 0.841, "largest_force_left_ev_angstrom": 0.275, "structure_from_learned_potential": {"lattice_angstrom": [[9.228, 5.328, 0.0], [-9.228, 5.328, 0.0], [0.0, 0.0, 48.172]], "sites_fractional": [["Si", 0.0093, 0.5031, 0.5712], ["Si", 0.1701, 0.8375, 0.5693], ["Si", 0.0022, 0.0003, 0.57], ["Si", 0.1707, 0.3354, 0.5697], ["Si", 0.3629, 0.6749, 0.5683], ["Si", 0.3359, 0.1696, 0.5707], ["Si", 0.5015, 0.4989, 0.5654], ["Si", 0.6364, 0.811, 0.5662], ["Si", 0.4995, 0.0023, 0.569], ["Si", 0.6716, 0.3398, 0.5705], ["Si", 0.8317, 0.6758, 0.5683], ["Si", 0.8298, 0.1645, 0.5737], ["C", 0.1784, 0.6696, 0.5584], ["C", 0.3344, 0.0042, 0.5562], ["C", 0.1677, 0.1677, 0.5567], ["C", 0.3345, 0.4988, 0.5546], ["C", 0.4987, 0.8437, 0.5517], ["C", 0.5025, 0.3312, 0.5558], ["C", 0.6642, 0.6633, 0.5532], ["C", 0.8247, 0.9909, 0.5591], ["C", 0.6689, 0.1706, 0.5575], ["C", 0.84, 0.5071, 0.5577], ["C", 0.0025, 0.8359, 0.5557], ["C", 0.9997, 0.3312, 0.5578], ["Si", 0.1694, 0.6671, 0.5176], ["Si", 0.3335, 0.001, 0.517], ["Si", 0.1668, 0.1666, 0.5171], ["Si", 0.333, 0.4997, 0.5159], ["Si", 0.4994, 0.8353, 0.5146], ["Si", 0.5003, 0.3327, 0.5165], ["Si", 0.6665, 0.6662, 0.5151], ["Si", 0.8312, 0.9985, 0.5179], ["Si", 0.6675, 0.1675, 0.5176], ["Si", 0.8348, 0.501, 0.5175], ["Si", 0.0007, 0.8341, 0.5166], ["Si", 0.9992, 0.3325, 0.5178], ["C", 0.1667, 0.5, 0.5037], ["C", 0.3333, 0.8333, 0.5037], ["C", 0.1667, 1.0, 0.5037], ["C", 0.3333, 0.3333, 0.5037], ["C", 0.5, 0.6667, 0.5037], ["C", 0.5, 0.1667, 0.5037], ["C", 0.6667, 0.5, 0.5037], ["C", 0.8333, 0.8333, 0.5037], ["C", 0.6667, 1.0, 0.5037], ["C", 0.8333, 0.3333, 0.5037], ["C", 0.0, 0.6667, 0.5037], ["C", 0.0, 0.1667, 0.5037], ["Si", 0.1667, 0.5, 0.4643], ["Si", 0.3333, 0.8333, 0.4643], ["Si", 0.1667, 1.0, 0.4643], ["Si", 0.3333, 0.3333, 0.4643], ["Si", 0.5, 0.6667, 0.4643], ["Si", 0.5, 0.1667, 0.4643], ["Si", 0.6667, 0.5, 0.4643], ["Si", 0.8333, 0.8333, 0.4643], ["Si", 0.6667, 1.0, 0.4643], ["Si", 0.8333, 0.3333, 0.4643], ["Si", 0.0, 0.6667, 0.4643], ["Si", 0.0, 0.1667, 0.4643], ["C", 0.1667, 0.6667, 0.4513], ["C", 0.3333, 0.0, 0.4513], ["C", 0.1667, 0.1667, 0.4513], ["C", 0.3333, 0.5, 0.4513], ["C", 0.5, 0.8333, 0.4513], ["C", 0.5, 0.3333, 0.4513], ["C", 0.6667, 0.6667, 0.4513], ["C", 0.8333, 0.0, 0.4513], ["C", 0.6667, 0.1667, 0.4513], ["C", 0.8333, 0.5, 0.4513], ["C", 0.0, 0.8333, 0.4513], ["C", 0.0, 0.3333, 0.4513], ["Si", 0.1667, 0.6667, 0.4121], ["Si", 0.3333, 0.0, 0.4121], ["Si", 0.1667, 0.1667, 0.4121], ["Si", 0.3333, 0.5, 0.4121], ["Si", 0.5, 0.8333, 0.4121], ["Si", 0.5, 0.3333, 0.4121], ["Si", 0.6667, 0.6667, 0.4121], ["Si", 0.8333, 0.0, 0.4121], ["Si", 0.6667, 0.1667, 0.4121], ["Si", 0.8333, 0.5, 0.4121], ["Si", 0.0, 0.8333, 0.4121], ["Si", 0.0, 0.3333, 0.4121], ["C", 1.0, 0.5, 0.3991], ["C", 0.1667, 0.8333, 0.3991], ["C", 0.0, 0.0, 0.3991], ["C", 0.1667, 0.3333, 0.3991], ["C", 0.3333, 0.6667, 0.3991], ["C", 0.3333, 0.1667, 0.3991], ["C", 0.5, 0.5, 0.3991], ["C", 0.6667, 0.8333, 0.3991], ["C", 0.5, 1.0, 0.3991], ["C", 0.6667, 0.3333, 0.3991], ["C", 0.8333, 0.6667, 0.3991], ["C", 0.8333, 0.1667, 0.3991], ["Si", 1.0, 0.5, 0.3598], ["Si", 0.1667, 0.8333, 0.3598], ["Si", 0.0, 0.0, 0.3598], ["Si", 0.1667, 0.3333, 0.3598], ["Si", 0.3333, 0.6667, 0.3598], ["Si", 0.3333, 0.1667, 0.3598], ["Si", 0.5, 0.5, 0.3598], ["Si", 0.6667, 0.8333, 0.3598], ["Si", 0.5, 1.0, 0.3598], ["Si", 0.6667, 0.3333, 0.3598], ["Si", 0.8333, 0.6667, 0.3598], ["Si", 0.8333, 0.1667, 0.3598], ["C", 0.1667, 0.6667, 0.3467], ["C", 0.3333, 0.0, 0.3467], ["C", 0.1667, 0.1667, 0.3467], ["C", 0.3333, 0.5, 0.3467], ["C", 0.5, 0.8333, 0.3467], ["C", 0.5, 0.3333, 0.3467], ["C", 0.6667, 0.6667, 0.3467], ["C", 0.8333, 0.0, 0.3467], ["C", 0.6667, 0.1667, 0.3467], ["C", 0.8333, 0.5, 0.3467], ["C", 0.0, 0.8333, 0.3467], ["C", 0.0, 0.3333, 0.3467], ["H", 0.1667, 0.6667, 0.3245], ["H", 0.3333, 0.0, 0.3245], ["H", 0.1667, 0.1667, 0.3245], ["H", 0.3333, 0.5, 0.3245], ["H", 0.5, 0.8333, 0.3245], ["H", 0.5, 0.3333, 0.3245], ["H", 0.6667, 0.6667, 0.3245], ["H", 0.8333, 0.0, 0.3245], ["H", 0.6667, 0.1667, 0.3245], ["H", 0.8333, 0.5, 0.3245], ["H", 0.0, 0.8333, 0.3245], ["H", 0.0, 0.3333, 0.3245], ["Si", 0.9984, 0.4977, 0.0105], ["Si", 0.1667, 0.8365, 0.0005], ["Si", 0.0052, 0.0033, 0.9977], ["Si", 0.1672, 0.3366, 0.9996], ["Si", 0.3295, 0.6625, 0.9963], ["Si", 0.3345, 0.1691, 0.0034], ["Si", 0.4891, 0.4927, 0.9987], ["Si", 0.6668, 0.8304, 0.9975], ["Si", 0.5002, 0.0075, 0.9974], ["Si", 0.669, 0.3419, 0.997], ["Si", 0.8422, 0.6727, 0.0002], ["Si", 0.8281, 0.1674, 0.9993], ["C", 0.1669, 0.6679, 0.0128], ["C", 0.3325, 1.0, 0.0135], ["C", 0.1664, 0.1702, 0.013], ["C", 0.3304, 0.5018, 0.0131], ["C", 0.4982, 0.8336, 0.0103], ["C", 0.5016, 0.335, 0.0131], ["C", 0.6659, 0.6625, 0.0112], ["C", 0.8342, 0.0003, 0.0112], ["C", 0.6659, 0.1721, 0.0124], ["C", 0.834, 0.503, 0.0141], ["C", 0.0032, 0.8392, 0.0135], ["C", 0.9988, 0.3302, 0.0138], ["Si", 0.1683, 0.6681, 0.0529], ["Si", 0.3336, 0.0004, 0.0525], ["Si", 0.1668, 0.1672, 0.0523], ["Si", 0.3335, 0.501, 0.052], ["Si", 0.5, 0.8333, 0.0507], ["Si", 0.5004, 0.3334, 0.0522], ["Si", 0.6661, 0.6661, 0.0513], ["Si", 0.8329, 0.9993, 0.0512], ["Si", 0.6658, 0.1671, 0.0515], ["Si", 0.832, 0.5001, 0.0533], ["Si", 0.0005, 0.8352, 0.0524], ["Si", 0.9997, 0.3316, 0.0533], ["C", 0.1667, 0.5, 0.0652], ["C", 0.3333, 0.8333, 0.0652], ["C", 0.1667, 1.0, 0.0652], ["C", 0.3333, 0.3333, 0.0652], ["C", 0.5, 0.6667, 0.0652], ["C", 0.5, 0.1667, 0.0652], ["C", 0.6667, 0.5, 0.0652], ["C", 0.8333, 0.8333, 0.0652], ["C", 0.6667, 1.0, 0.0652], ["C", 0.8333, 0.3333, 0.0652], ["C", 0.0, 0.6667, 0.0652], ["C", 0.0, 0.1667, 0.0652], ["Si", 0.1667, 0.5, 0.1045], ["Si", 0.3333, 0.8333, 0.1045], ["Si", 0.1667, 1.0, 0.1045], ["Si", 0.3333, 0.3333, 0.1045], ["Si", 0.5, 0.6667, 0.1045], ["Si", 0.5, 0.1667, 0.1045], ["Si", 0.6667, 0.5, 0.1045], ["Si", 0.8333, 0.8333, 0.1045], ["Si", 0.6667, 1.0, 0.1045], ["Si", 0.8333, 0.3333, 0.1045], ["Si", 0.0, 0.6667, 0.1045], ["Si", 0.0, 0.1667, 0.1045], ["C", 0.1667, 0.6667, 0.1176], ["C", 0.3333, 0.0, 0.1176], ["C", 0.1667, 0.1667, 0.1176], ["C", 0.3333, 0.5, 0.1176], ["C", 0.5, 0.8333, 0.1176], ["C", 0.5, 0.3333, 0.1176], ["C", 0.6667, 0.6667, 0.1176], ["C", 0.8333, 0.0, 0.1176], ["C", 0.6667, 0.1667, 0.1176], ["C", 0.8333, 0.5, 0.1176], ["C", 0.0, 0.8333, 0.1176], ["C", 0.0, 0.3333, 0.1176], ["Si", 0.1667, 0.6667, 0.1568], ["Si", 0.3333, 0.0, 0.1568], ["Si", 0.1667, 0.1667, 0.1568], ["Si", 0.3333, 0.5, 0.1568], ["Si", 0.5, 0.8333, 0.1568], ["Si", 0.5, 0.3333, 0.1568], ["Si", 0.6667, 0.6667, 0.1568], ["Si", 0.8333, 0.0, 0.1568], ["Si", 0.6667, 0.1667, 0.1568], ["Si", 0.8333, 0.5, 0.1568], ["Si", 0.0, 0.8333, 0.1568], ["Si", 0.0, 0.3333, 0.1568], ["C", 1.0, 0.5, 0.1698], ["C", 0.1667, 0.8333, 0.1698], ["C", 0.0, 0.0, 0.1698], ["C", 0.1667, 0.3333, 0.1698], ["C", 0.3333, 0.6667, 0.1698], ["C", 0.3333, 0.1667, 0.1698], ["C", 0.5, 0.5, 0.1698], ["C", 0.6667, 0.8333, 0.1698], ["C", 0.5, 1.0, 0.1698], ["C", 0.6667, 0.3333, 0.1698], ["C", 0.8333, 0.6667, 0.1698], ["C", 0.8333, 0.1667, 0.1698], ["Si", 1.0, 0.5, 0.2091], ["Si", 0.1667, 0.8333, 0.2091], ["Si", 0.0, 0.0, 0.2091], ["Si", 0.1667, 0.3333, 0.2091], ["Si", 0.3333, 0.6667, 0.2091], ["Si", 0.3333, 0.1667, 0.2091], ["Si", 0.5, 0.5, 0.2091], ["Si", 0.6667, 0.8333, 0.2091], ["Si", 0.5, 1.0, 0.2091], ["Si", 0.6667, 0.3333, 0.2091], ["Si", 0.8333, 0.6667, 0.2091], ["Si", 0.8333, 0.1667, 0.2091], ["C", 0.1667, 0.6667, 0.2222], ["C", 0.3333, 0.0, 0.2222], ["C", 0.1667, 0.1667, 0.2222], ["C", 0.3333, 0.5, 0.2222], ["C", 0.5, 0.8333, 0.2222], ["C", 0.5, 0.3333, 0.2222], ["C", 0.6667, 0.6667, 0.2222], ["C", 0.8333, 0.0, 0.2222], ["C", 0.6667, 0.1667, 0.2222], ["C", 0.8333, 0.5, 0.2222], ["C", 0.0, 0.8333, 0.2222], ["C", 0.0, 0.3333, 0.2222], ["H", 0.1667, 0.6667, 0.2444], ["H", 0.3333, 0.0, 0.2444], ["H", 0.1667, 0.1667, 0.2444], ["H", 0.3333, 0.5, 0.2444], ["H", 0.5, 0.8333, 0.2444], ["H", 0.5, 0.3333, 0.2444], ["H", 0.6667, 0.6667, 0.2444], ["H", 0.8333, 0.0, 0.2444], ["H", 0.6667, 0.1667, 0.2444], ["H", 0.8333, 0.5, 0.2444], ["H", 0.0, 0.8333, 0.2444], ["H", 0.0, 0.3333, 0.2444], ["La", 0.4844, 0.1206, 0.7869], ["O", 0.0771, 0.1451, 0.6646], ["N", 0.6054, 0.7672, 0.7871], ["La", 0.6864, 0.2235, 0.9313], ["La", 0.7648, 0.9098, 0.6208], ["La", 0.8683, 0.5689, 0.6325], ["La", 0.0593, 0.31, 0.7747], ["O", 0.1683, 0.8461, 0.6028], ["O", 0.7029, 0.5881, 0.8874], ["O", 0.244, 0.7285, 0.8562], ["O", 0.2032, 0.3588, 0.9096], ["N", 0.9022, 0.5137, 0.8342], ["O", 0.2655, 0.1553, 0.731], ["O", 0.4658, 0.0318, 0.9067], ["N", 0.0175, 0.5081, 0.7389], ["O", 0.1545, 0.3368, 0.966], ["La", 0.2575, 0.3228, 0.7046], ["La", 0.8362, 0.8505, 0.813], ["Ti", 0.6035, 0.4546, 0.6875], ["O", 0.0475, 0.8814, 0.841], ["O", 0.4918, 0.5256, 0.7026], ["La", 0.0837, 0.9577, 0.7571], ["N", 0.4926, 0.0256, 0.9628], ["La", 0.8244, 0.4854, 0.7712], ["O", 0.4351, 0.9571, 0.6619], ["La", 0.1163, 0.7362, 0.8158], ["La", 0.1769, 0.0237, 0.6376], ["O", 0.2848, 0.7854, 0.7099], ["La", 0.3006, 0.7658, 0.6309], ["O", 0.6725, 0.3544, 0.6044], ["La", 0.8805, 0.9703, 0.698], ["O", 0.3433, 0.1801, 0.6048], ["O", 0.2087, 0.0362, 0.8948], ["O", 0.7301, 0.4866, 0.7188], ["La", 0.4317, 0.4719, 0.6283], ["O", 0.0846, 0.7664, 0.6547], ["La", 0.4868, 0.7572, 0.6881], ["O", 0.7395, 0.0424, 0.9146], ["O", 0.8108, 0.7004, 0.6011], ["La", 0.6109, 0.408, 0.8416], ["O", 0.5936, 0.388, 0.7927], ["O", 0.9232, 0.731, 0.784], ["La", 0.3696, 0.9981, 0.8636], ["N", 0.5848, 0.1226, 0.7403], ["La", 0.3959, 0.0525, 0.7089], ["La", 0.9686, 0.8346, 0.8847], ["La", 0.6179, 0.1692, 0.6377], ["N", 0.3055, 0.5565, 0.6537], ["O", 0.0048, 0.8547, 0.7131], ["La", 0.201, 0.2388, 0.8679], ["N", 0.6887, 0.3852, 0.9631], ["N", 0.4532, 0.4689, 0.9638], ["O", 0.4905, 0.9831, 0.6027], ["O", 0.3863, 0.205, 0.8446], ["La", 0.6692, 0.5916, 0.9403], ["O", 0.6691, 0.8159, 0.9638], ["N", 0.9506, 0.0465, 0.7827], ["O", 0.4429, 0.9416, 0.8186], ["O", 0.3082, 0.4776, 0.746], ["La", 0.0683, 0.5098, 0.8769], ["O", 0.4334, 0.5016, 0.8546], ["La", 0.2639, 0.674, 0.7531], ["N", 0.8357, 0.2791, 0.7884], ["La", 0.512, 0.8527, 0.9332], ["La", 0.4364, 0.7166, 0.8242], ["O", 0.6747, 0.216, 0.8471], ["O", 0.9364, 0.1722, 0.7263], ["Ti", 0.8554, 0.3219, 0.8278], ["La", 0.5717, 0.601, 0.7509], ["Ti", 0.5637, 0.6381, 0.879], ["O", 0.6654, 0.5677, 0.6553], ["N", 0.4781, 0.6249, 0.9142], ["La", 0.0283, 0.3294, 0.6389], ["La", 0.7157, 0.9988, 0.7613], ["O", 0.1959, 0.3526, 0.6032], ["Ti", 0.3238, 0.4909, 0.9408], ["O", 0.8344, 0.185, 0.9661], ["N", 0.9921, 0.2927, 0.8478], ["O", 0.0078, 0.003, 0.6042], ["La", 0.7722, 0.0616, 0.8687], ["O", 0.9726, 0.0583, 0.8854], ["O", 0.2071, 0.5853, 0.7975], ["N", 0.6564, 0.8233, 0.7245], ["La", 0.0315, 0.6676, 0.6996], ["O", 0.8758, 0.6828, 0.9672], ["N", 0.8221, 0.1528, 0.6094], ["La", 0.2909, 0.0338, 0.9402], ["O", 0.0223, 0.5097, 0.6053], ["O", 0.0317, 0.0156, 0.9643], ["La", 0.8136, 0.3003, 0.7136], ["N", 0.4573, 0.2729, 0.6775], ["O", 0.1702, 0.8302, 0.9668], ["La", 0.9867, 0.1643, 0.9328], ["O", 0.7032, 0.9178, 0.6641], ["N", 0.6587, 0.8078, 0.8568], ["O", 0.2588, 0.9063, 0.7724], ["O", 0.0501, 0.6949, 0.9081], ["N", 0.5045, 0.7152, 0.5961], ["La", 0.0266, 0.5847, 0.9479], ["N", 0.8431, 0.3667, 0.6643], ["O", 0.9357, 0.3843, 0.9171], ["N", 0.3012, 0.6386, 0.9607]]}, "structure_after_r2scan": {"lattice_angstrom": [[9.228, 5.328, 0.0], [-9.228, 5.328, 0.0], [0.0, 0.0, 48.172]], "sites_fractional": [["Si", 0.0062, 0.499, 0.5715], ["Si", 0.1691, 0.8354, 0.5695], ["Si", 0.0035, 0.9969, 0.5693], ["Si", 0.1676, 0.3309, 0.569], ["Si", 0.3545, 0.6642, 0.5664], ["Si", 0.3342, 0.1687, 0.5714], ["Si", 0.501, 0.5192, 0.5658], ["Si", 0.6447, 0.8095, 0.5648], ["Si", 0.4964, 0.9929, 0.5692], ["Si", 0.6668, 0.3348, 0.5711], ["Si", 0.8326, 0.6714, 0.5685], ["Si", 0.8276, 0.1596, 0.5733], ["C", 0.1753, 0.6667, 0.5585], ["C", 0.3347, 0.0028, 0.5566], ["C", 0.1671, 0.1649, 0.5563], ["C", 0.327, 0.4919, 0.5528], ["C", 0.4991, 0.8363, 0.5524], ["C", 0.5007, 0.3398, 0.5585], ["C", 0.6715, 0.6644, 0.5519], ["C", 0.8264, 0.9898, 0.5587], ["C", 0.6646, 0.1654, 0.5578], ["C", 0.8373, 0.5017, 0.5581], ["C", 0.0022, 0.8319, 0.5555], ["C", 0.9972, 0.3282, 0.5578], ["Si", 0.169, 0.6665, 0.5175], ["Si", 0.3335, 0.0011, 0.5173], ["Si", 0.167, 0.166, 0.5171], ["Si", 0.3314, 0.498, 0.5151], ["Si", 0.4997, 0.8345, 0.5148], ["Si", 0.4998, 0.3348, 0.5175], ["Si", 0.668, 0.6662, 0.5145], ["Si", 0.8312, 0.9977, 0.5176], ["Si", 0.6666, 0.1667, 0.5179], ["Si", 0.8343, 0.5, 0.5178], ["Si", 0.0006, 0.8332, 0.5167], ["Si", 0.9986, 0.3319, 0.5179], ["C", 0.1667, 0.5, 0.5037], ["C", 0.3333, 0.8333, 0.5037], ["C", 0.1667, 1.0, 0.5037], ["C", 0.3333, 0.3333, 0.5037], ["C", 0.5, 0.6667, 0.5037], ["C", 0.5, 0.1667, 0.5037], ["C", 0.6667, 0.5, 0.5037], ["C", 0.8333, 0.8333, 0.5037], ["C", 0.6667, 1.0, 0.5037], ["C", 0.8333, 0.3333, 0.5037], ["C", 0.0, 0.6667, 0.5037], ["C", 0.0, 0.1667, 0.5037], ["Si", 0.1667, 0.5, 0.4643], ["Si", 0.3333, 0.8333, 0.4643], ["Si", 0.1667, 1.0, 0.4643], ["Si", 0.3333, 0.3333, 0.4643], ["Si", 0.5, 0.6667, 0.4643], ["Si", 0.5, 0.1667, 0.4643], ["Si", 0.6667, 0.5, 0.4643], ["Si", 0.8333, 0.8333, 0.4643], ["Si", 0.6667, 1.0, 0.4643], ["Si", 0.8333, 0.3333, 0.4643], ["Si", 0.0, 0.6667, 0.4643], ["Si", 0.0, 0.1667, 0.4643], ["C", 0.1667, 0.6667, 0.4513], ["C", 0.3333, 0.0, 0.4513], ["C", 0.1667, 0.1667, 0.4513], ["C", 0.3333, 0.5, 0.4513], ["C", 0.5, 0.8333, 0.4513], ["C", 0.5, 0.3333, 0.4513], ["C", 0.6667, 0.6667, 0.4513], ["C", 0.8333, 0.0, 0.4513], ["C", 0.6667, 0.1667, 0.4513], ["C", 0.8333, 0.5, 0.4513], ["C", 0.0, 0.8333, 0.4513], ["C", 0.0, 0.3333, 0.4513], ["Si", 0.1667, 0.6667, 0.4121], ["Si", 0.3333, 0.0, 0.4121], ["Si", 0.1667, 0.1667, 0.4121], ["Si", 0.3333, 0.5, 0.4121], ["Si", 0.5, 0.8333, 0.4121], ["Si", 0.5, 0.3333, 0.4121], ["Si", 0.6667, 0.6667, 0.4121], ["Si", 0.8333, 0.0, 0.4121], ["Si", 0.6667, 0.1667, 0.4121], ["Si", 0.8333, 0.5, 0.4121], ["Si", 0.0, 0.8333, 0.4121], ["Si", 0.0, 0.3333, 0.4121], ["C", 1.0, 0.5, 0.3991], ["C", 0.1667, 0.8333, 0.3991], ["C", 0.0, 0.0, 0.3991], ["C", 0.1667, 0.3333, 0.3991], ["C", 0.3333, 0.6667, 0.3991], ["C", 0.3333, 0.1667, 0.3991], ["C", 0.5, 0.5, 0.3991], ["C", 0.6667, 0.8333, 0.3991], ["C", 0.5, 1.0, 0.3991], ["C", 0.6667, 0.3333, 0.3991], ["C", 0.8333, 0.6667, 0.3991], ["C", 0.8333, 0.1667, 0.3991], ["Si", 1.0, 0.5, 0.3598], ["Si", 0.1667, 0.8333, 0.3598], ["Si", 0.0, 0.0, 0.3598], ["Si", 0.1667, 0.3333, 0.3598], ["Si", 0.3333, 0.6667, 0.3598], ["Si", 0.3333, 0.1667, 0.3598], ["Si", 0.5, 0.5, 0.3598], ["Si", 0.6667, 0.8333, 0.3598], ["Si", 0.5, 1.0, 0.3598], ["Si", 0.6667, 0.3333, 0.3598], ["Si", 0.8333, 0.6667, 0.3598], ["Si", 0.8333, 0.1667, 0.3598], ["C", 0.1667, 0.6667, 0.3467], ["C", 0.3333, 0.0, 0.3467], ["C", 0.1667, 0.1667, 0.3467], ["C", 0.3333, 0.5, 0.3467], ["C", 0.5, 0.8333, 0.3467], ["C", 0.5, 0.3333, 0.3467], ["C", 0.6667, 0.6667, 0.3467], ["C", 0.8333, 0.0, 0.3467], ["C", 0.6667, 0.1667, 0.3467], ["C", 0.8333, 0.5, 0.3467], ["C", 0.0, 0.8333, 0.3467], ["C", 0.0, 0.3333, 0.3467], ["H", 0.1667, 0.6667, 0.3245], ["H", 0.3333, 0.0, 0.3245], ["H", 0.1667, 0.1667, 0.3245], ["H", 0.3333, 0.5, 0.3245], ["H", 0.5, 0.8333, 0.3245], ["H", 0.5, 0.3333, 0.3245], ["H", 0.6667, 0.6667, 0.3245], ["H", 0.8333, 0.0, 0.3245], ["H", 0.6667, 0.1667, 0.3245], ["H", 0.8333, 0.5, 0.3245], ["H", 0.0, 0.8333, 0.3245], ["H", 0.0, 0.3333, 0.3245], ["Si", 0.9991, 0.498, 0.0104], ["Si", 0.1652, 0.835, 0.0013], ["Si", 0.0049, 0.0014, 0.9978], ["Si", 0.1674, 0.3368, 0.9996], ["Si", 0.3299, 0.6625, 0.9963], ["Si", 0.3351, 0.1684, 0.0072], ["Si", 0.4892, 0.493, 0.9984], ["Si", 0.6678, 0.8302, 0.9973], ["Si", 0.5006, 0.0067, 0.9964], ["Si", 0.6703, 0.3407, 0.997], ["Si", 0.8415, 0.6725, 0.0002], ["Si", 0.8294, 0.1682, 0.999], ["C", 0.1678, 0.6673, 0.0132], ["C", 0.3333, 0.0, 0.0135], ["C", 0.1673, 0.1696, 0.0128], ["C", 0.3308, 0.5013, 0.0132], ["C", 0.499, 0.8338, 0.01], ["C", 0.502, 0.3348, 0.0129], ["C", 0.6656, 0.6623, 0.0114], ["C", 0.8349, 0.0008, 0.011], ["C", 0.6659, 0.1707, 0.0121], ["C", 0.8343, 0.5024, 0.014], ["C", 0.0022, 0.8383, 0.0139], ["C", 0.9993, 0.3306, 0.0139], ["Si", 0.168, 0.6674, 0.053], ["Si", 0.3336, 1.0, 0.0528], ["Si", 0.1665, 0.1672, 0.0526], ["Si", 0.3336, 0.5012, 0.0518], ["Si", 0.5004, 0.8332, 0.0503], ["Si", 0.501, 0.3336, 0.0525], ["Si", 0.6659, 0.6661, 0.0511], ["Si", 0.8326, 0.999, 0.0509], ["Si", 0.6659, 0.1666, 0.0512], ["Si", 0.8323, 0.4998, 0.0532], ["Si", 0.9997, 0.8347, 0.0523], ["Si", 0.9997, 0.3319, 0.0533], ["C", 0.1667, 0.5, 0.0652], ["C", 0.3333, 0.8333, 0.0652], ["C", 0.1667, 1.0, 0.0652], ["C", 0.3333, 0.3333, 0.0652], ["C", 0.5, 0.6667, 0.0652], ["C", 0.5, 0.1667, 0.0652], ["C", 0.6667, 0.5, 0.0652], ["C", 0.8333, 0.8333, 0.0652], ["C", 0.6667, 1.0, 0.0652], ["C", 0.8333, 0.3333, 0.0652], ["C", 0.0, 0.6667, 0.0652], ["C", 0.0, 0.1667, 0.0652], ["Si", 0.1667, 0.5, 0.1045], ["Si", 0.3333, 0.8333, 0.1045], ["Si", 0.1667, 1.0, 0.1045], ["Si", 0.3333, 0.3333, 0.1045], ["Si", 0.5, 0.6667, 0.1045], ["Si", 0.5, 0.1667, 0.1045], ["Si", 0.6667, 0.5, 0.1045], ["Si", 0.8333, 0.8333, 0.1045], ["Si", 0.6667, 1.0, 0.1045], ["Si", 0.8333, 0.3333, 0.1045], ["Si", 0.0, 0.6667, 0.1045], ["Si", 0.0, 0.1667, 0.1045], ["C", 0.1667, 0.6667, 0.1176], ["C", 0.3333, 0.0, 0.1176], ["C", 0.1667, 0.1667, 0.1176], ["C", 0.3333, 0.5, 0.1176], ["C", 0.5, 0.8333, 0.1176], ["C", 0.5, 0.3333, 0.1176], ["C", 0.6667, 0.6667, 0.1176], ["C", 0.8333, 0.0, 0.1176], ["C", 0.6667, 0.1667, 0.1176], ["C", 0.8333, 0.5, 0.1176], ["C", 0.0, 0.8333, 0.1176], ["C", 0.0, 0.3333, 0.1176], ["Si", 0.1667, 0.6667, 0.1568], ["Si", 0.3333, 0.0, 0.1568], ["Si", 0.1667, 0.1667, 0.1568], ["Si", 0.3333, 0.5, 0.1568], ["Si", 0.5, 0.8333, 0.1568], ["Si", 0.5, 0.3333, 0.1568], ["Si", 0.6667, 0.6667, 0.1568], ["Si", 0.8333, 0.0, 0.1568], ["Si", 0.6667, 0.1667, 0.1568], ["Si", 0.8333, 0.5, 0.1568], ["Si", 0.0, 0.8333, 0.1568], ["Si", 0.0, 0.3333, 0.1568], ["C", 1.0, 0.5, 0.1698], ["C", 0.1667, 0.8333, 0.1698], ["C", 0.0, 0.0, 0.1698], ["C", 0.1667, 0.3333, 0.1698], ["C", 0.3333, 0.6667, 0.1698], ["C", 0.3333, 0.1667, 0.1698], ["C", 0.5, 0.5, 0.1698], ["C", 0.6667, 0.8333, 0.1698], ["C", 0.5, 1.0, 0.1698], ["C", 0.6667, 0.3333, 0.1698], ["C", 0.8333, 0.6667, 0.1698], ["C", 0.8333, 0.1667, 0.1698], ["Si", 1.0, 0.5, 0.2091], ["Si", 0.1667, 0.8333, 0.2091], ["Si", 0.0, 0.0, 0.2091], ["Si", 0.1667, 0.3333, 0.2091], ["Si", 0.3333, 0.6667, 0.2091], ["Si", 0.3333, 0.1667, 0.2091], ["Si", 0.5, 0.5, 0.2091], ["Si", 0.6667, 0.8333, 0.2091], ["Si", 0.5, 1.0, 0.2091], ["Si", 0.6667, 0.3333, 0.2091], ["Si", 0.8333, 0.6667, 0.2091], ["Si", 0.8333, 0.1667, 0.2091], ["C", 0.1667, 0.6667, 0.2222], ["C", 0.3333, 0.0, 0.2222], ["C", 0.1667, 0.1667, 0.2222], ["C", 0.3333, 0.5, 0.2222], ["C", 0.5, 0.8333, 0.2222], ["C", 0.5, 0.3333, 0.2222], ["C", 0.6667, 0.6667, 0.2222], ["C", 0.8333, 0.0, 0.2222], ["C", 0.6667, 0.1667, 0.2222], ["C", 0.8333, 0.5, 0.2222], ["C", 0.0, 0.8333, 0.2222], ["C", 0.0, 0.3333, 0.2222], ["H", 0.1667, 0.6667, 0.2444], ["H", 0.3333, 0.0, 0.2444], ["H", 0.1667, 0.1667, 0.2444], ["H", 0.3333, 0.5, 0.2444], ["H", 0.5, 0.8333, 0.2444], ["H", 0.5, 0.3333, 0.2444], ["H", 0.6667, 0.6667, 0.2444], ["H", 0.8333, 0.0, 0.2444], ["H", 0.6667, 0.1667, 0.2444], ["H", 0.8333, 0.5, 0.2444], ["H", 0.0, 0.8333, 0.2444], ["H", 0.0, 0.3333, 0.2444], ["La", 0.4225, 0.1081, 0.7798], ["O", 0.0178, 0.0931, 0.6579], ["N", 0.5816, 0.7505, 0.7889], ["La", 0.6825, 0.222, 0.9313], ["La", 0.7821, 0.9132, 0.6229], ["La", 0.8437, 0.5396, 0.6333], ["La", 0.0467, 0.2931, 0.7775], ["O", 0.1675, 0.841, 0.6031], ["O", 0.7114, 0.6084, 0.8884], ["O", 0.2227, 0.7239, 0.8541], ["O", 0.1918, 0.3571, 0.9088], ["N", 0.8518, 0.495, 0.825], ["O", 0.2699, 0.1407, 0.7404], ["O", 0.4682, 0.0146, 0.9035], ["N", 0.0069, 0.498, 0.7386], ["O", 0.1536, 0.3349, 0.9661], ["La", 0.2454, 0.3068, 0.7124], ["La", 0.8105, 0.8301, 0.8138], ["Ti", 0.5818, 0.4395, 0.6893], ["O", 0.0247, 0.8646, 0.8389], ["O", 0.4827, 0.5172, 0.7071], ["La", 0.038, 0.9305, 0.7557], ["N", 0.4903, 0.024, 0.9619], ["La", 0.8027, 0.4566, 0.7708], ["O", 0.3791, 0.9622, 0.6573], ["La", 0.0838, 0.7109, 0.814], ["La", 0.1752, 0.0083, 0.6386], ["O", 0.2767, 0.7672, 0.7079], ["La", 0.2717, 0.7394, 0.6323], ["O", 0.6649, 0.337, 0.6052], ["La", 0.8625, 0.9649, 0.6973], ["O", 0.3375, 0.1736, 0.6056], ["O", 0.2216, 0.0443, 0.8892], ["O", 0.7227, 0.4656, 0.7163], ["La", 0.4115, 0.442, 0.6319], ["O", 0.0632, 0.7223, 0.6539], ["La", 0.4749, 0.7306, 0.6903], ["O", 0.7464, 0.0481, 0.9161], ["O", 0.807, 0.6881, 0.6015], ["La", 0.5868, 0.3966, 0.8354], ["O", 0.5624, 0.3786, 0.7876], ["O", 0.8633, 0.7063, 0.7785], ["La", 0.3841, 0.9991, 0.8577], ["N", 0.5596, 0.1079, 0.739], ["La", 0.3682, 0.0332, 0.7073], ["La", 0.9734, 0.8248, 0.8831], ["La", 0.6077, 0.1389, 0.6368], ["N", 0.29, 0.529, 0.6553], ["O", 0.0237, 0.8756, 0.7074], ["La", 0.1926, 0.2195, 0.8646], ["N", 0.689, 0.3845, 0.9632], ["N", 0.4531, 0.4661, 0.9637], ["O", 0.4847, 0.9526, 0.6023], ["O", 0.364, 0.1857, 0.8365], ["La", 0.6685, 0.5885, 0.9399], ["O", 0.6716, 0.8146, 0.9637], ["N", 0.9225, 0.0256, 0.7848], ["O", 0.4356, 0.9366, 0.8113], ["O", 0.2949, 0.4616, 0.7498], ["La", 0.1012, 0.4987, 0.8801], ["O", 0.4236, 0.4887, 0.8546], ["La", 0.2482, 0.6591, 0.7533], ["N", 0.8243, 0.2617, 0.7901], ["La", 0.5177, 0.8499, 0.9324], ["La", 0.4119, 0.7043, 0.8237], ["O", 0.6603, 0.2091, 0.8489], ["O", 0.9623, 0.1743, 0.7248], ["Ti", 0.8389, 0.3154, 0.8283], ["La", 0.5721, 0.5946, 0.7548], ["Ti", 0.5548, 0.6326, 0.8787], ["O", 0.648, 0.5545, 0.6578], ["N", 0.4681, 0.6163, 0.9143], ["La", 0.0218, 0.3143, 0.639], ["La", 0.6798, 0.9834, 0.7652], ["O", 0.1949, 0.3505, 0.6024], ["Ti", 0.3217, 0.4891, 0.9411], ["O", 0.8396, 0.1911, 0.9659], ["N", 0.9874, 0.3006, 0.8496], ["O", 0.0116, 0.9962, 0.6031], ["La", 0.7668, 0.0588, 0.8696], ["O", 0.9661, 0.0416, 0.885], ["O", 0.1849, 0.567, 0.7981], ["N", 0.6517, 0.8225, 0.7263], ["La", 0.0189, 0.6588, 0.7006], ["O", 0.8732, 0.6831, 0.9671], ["N", 0.8173, 0.1404, 0.6088], ["La", 0.2759, 0.9889, 0.9329], ["O", 0.0187, 0.5054, 0.6058], ["O", 0.0349, 0.0159, 0.9645], ["La", 0.8056, 0.2848, 0.7131], ["N", 0.4193, 0.2658, 0.679], ["O", 0.1681, 0.8259, 0.9683], ["La", 0.9884, 0.1581, 0.9329], ["O", 0.6677, 0.9108, 0.6629], ["N", 0.6216, 0.8045, 0.859], ["O", 0.2006, 0.8611, 0.7713], ["O", 0.099, 0.7432, 0.9132], ["N", 0.5009, 0.6634, 0.5912], ["La", 0.0264, 0.5874, 0.9482], ["N", 0.8237, 0.3327, 0.6639], ["O", 0.9305, 0.4027, 0.9156], ["N", 0.3016, 0.6374, 0.9607]]}, "definitions": "The barrier for holes is the channel's valence edge less the insulator's, and that for electrons is the insulator's conduction edge less the channel's. By our own rule, the glass's valence edge passes over one filled level for every 20 anions, which in oxides usually puts it 0.2 to 0.7 eV under the highest, and with nitrogen can put it further. Its conduction edge passes over up to as many empty levels that are spread over fewer than ten atoms.", "run_times": ["r²SCAN and HSE06 on the channel's crystal (8 atoms): 8 s on 16 vCPUs (Intel Xeon).", "melt, quench and vibrations of the glass with PET-MAD, 6 runs (94 atoms): 1,612 to 3,004 s each on 4 vCPUs (AMD EPYC).", "r²SCAN relaxation of the glass in the DFT code, 6 runs (94 atoms): 431 to 1,083 s each on 16 vCPUs (Intel Xeon).", "levels of the glass in the DFT code, once with HSE06 and twice with dielectric-dependent PBE0, 6 runs (94 atoms): 451 to 724 s each on 16 vCPUs (Intel Xeon).", "melt and quench of the insulator on the channel with PET-MAD, 10 runs (270 atoms): 1,192 to 2,024 s each on 16 vCPUs (AMD EPYC).", "r²SCAN relaxation of the stack in the DFT code, 10 runs (366 atoms): 416 to 1,172 s each on 16 vCPUs (Intel Xeon)."]}